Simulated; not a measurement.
{"formula": "Tl2AgGaF6", "space_group": "Fm-3m", "property": "electric field gradients and quadrupole couplings", "method": {"name": "r²SCAN", "program": "dft", "known_error": "In our tests on 74 crystals, 83 quadrupole couplings of various elements lay typically 10% from the measured ones, and within 25% four times in five, though small ones can be far off."}, "notes": ["The gradients are for atoms at rest. Vzz is the tensor's principal value of largest size.", "Spin–orbit coupling is left out, which can move the gradients at and beside Tl. In our tests it moved some heavy elements' by next to nothing, and Bi's in Bi₂Se₃ by over half.", "The remaining notes are on the crystal's structure and ground state.", "r²SCAN puts Cu's and Ag's filled d levels too high, so such a compound's gap is typically 1 to 2 eV too narrow, and can close.", "With spin–orbit coupling a gap in r²SCAN is usually too narrow, so it needn't be nearer the real one than the gap without."], "structure": {"cell": {"a": 8.601}, "sites": [["Tl", "8c", 0.25, 0.25, 0.25], ["Ag", "4a", 0, 0, 0], ["Ga", "4b", 0.5, 0.5, 0.5], ["F", "24e", 0.2796, 0, 0]], "relaxed_in": "r²SCAN", "starting_structure": "a calculated one from the Alexandria database"}, "values": {"sites": {"Tl": {"Vzz_1e21_V_per_m2": 0.0}, "Ag": {"Vzz_1e21_V_per_m2": 0.0}, "Ga": {"Vzz_1e21_V_per_m2": 0.0}, "F": {"Vzz_1e21_V_per_m2": 9.59, "asymmetry": 0.0, "Vzz_axis": "along ⟨100⟩ (towards a neighbouring Ga)"}}}, "ground_state": {"method": "r²SCAN", "program": "dft", "energy_above_hull_meV_per_atom": 0, "magnetic_order": "none"}, "notes_on_the_results": {"notes": ["Among the atoms of F, Vzz lies along 3 different directions.", "By Löwdin's projections, F's p orbital along the axis of Vzz holds 1.80 electrons, and the two across it 1.92 each on average. These counts move charge from anions to cations, so they compare only between sites with like neighbours, and to about 0.03 electron. In our tests an imbalance of under 0.2 electron followed the gradient poorly."]}, "run_times": {"this_property": ["r²SCAN single point with electric field gradients (10 atoms, 6×6×6 k-mesh): 15 s on 4 vCPUs (Intel Xeon).", "r²SCAN single point (10 atoms, 6×6×6 k-mesh): 11 s on 4 vCPUs (Intel Xeon).", "Together these used 1.7 vCPU-minutes."]}}